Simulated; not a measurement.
{"formula": "Y2Ni9Ga", "space_group": "Cmmm", "property": "magnetocrystalline anisotropy and orbital moments", "method": {"name": "r²SCAN with spin–orbit coupling, in the projected form, by second variation, summed by tetrahedra, without the spins' canting", "program": "dft", "known_error": "On 20 ferromagnetic metals in our tests, given their measured structures and orders, it had the measured easy direction for 16 and the anisotropy constant within a factor of two for 10, but another order can reverse its sign. r²SCAN has no unique form for spins that can tilt. On 60 random magnets with small cells, in the DFT code but with smearing, older PAW data and coarser k-meshes, the spin–orbit part in its multicollinear form, which we trust less, differed from the projected form's by a median of 21%, and had the other sign for 6."}, "notes": ["The anisotropy is for 0 K, and includes the dipolar energy. We haven't tested the orbital moments against measurements.", "An element's sites are numbered as they come in the structure."], "caution": "The crystal's structure or ground state is in some doubt; see the notes after the results.", "structure": {"cell": {"a": 4.883, "b": 8.389, "c": 7.909}, "sites": [["Y", "4k", 0, 0, 0.2375], ["Ni", "2b", 0.5, 0, 0], ["Ni", "4e", 0.25, 0.25, 0], ["Ni", "4f", 0.25, 0.25, 0.5], ["Ni", "8n", 0, 0.3312, 0.2483], ["Ga", "2c", 0.5, 0, 0.5]], "relaxed_in": "r²SCAN", "starting_structure": "a calculated one, made by putting other elements into a structure from the Materials Project or the Crystallography Open Database and relaxing it with the learned potential PET-OMat"}, "values": {"anisotropy_constant_MJ_per_m3": 0.17, "anisotropy_energy_meV_per_magnetic_atom": 0.058, "easy_axis": "b", "hard_axis": "a", "direction_is_clear_of_the_k_point_error": true, "spin_magnetisation_T": 0.14, "orbital_moments_μB": {"spins along b": {"Y": -0.003, "Ni1": 0.038, "Ni2": 0.029, "Ni3": 0.015, "Ni4": 0.016}, "spins along c": {"Y": -0.002, "Ni1": 0.032, "Ni2": 0.029, "Ni3": 0.012, "Ni4": 0.011}}}, "ground_state": {"method": "r²SCAN", "program": "dft", "energy_above_hull_meV_per_atom": 4, "magnetic_order": "ferromagnetic"}, "notes_on_the_results": {"notes": ["Spin–orbit coupling is added to the collinear state by second variation. In r²SCAN the spin moments within atomic spheres are Y −0.04, Ni1 0.47, Ni2 0.38, Ni3 0.19, Ni4 0.21 μB.", "The easiest direction is b. Spins along c cost 0.058 meV per magnetic atom more, and along a, the hardest, 0.089. The barrier between the first two is K = 0.173 MJ/m³, to within about 0.029 from the k-points and how they are summed.", "In meV per magnetic atom, the energy along c less that along b is made of +0.042 from spin–orbit coupling in second variation with smearing, +0.016 from removing the smearing and +0.000 from the dipolar fields between the atoms (without a sample's shape). Half the change in each element's spin–orbit energy is Y −0.002, Ni +0.041, Ga +0.001. That splits what two elements cause together equally between them, and would add up to the first part if second order were exact.", "Orbital moments are means over a site's atoms, projected on orthogonalised (Löwdin) atomic orbitals, in second variation, and positive where parallel to the atom's spin.", "The anisotropy field 2|K|/M would be 3.13 T and the hardness 3.36, but no field, magnetic hardness or energy product is given as a value where μ₀M is under 0.2 T.", "The dipolar part is summed over the spin density of the run without spin–orbit coupling. It leaves out each atom's field on itself, taking an atom to be all the points that lie nearest to it.", "In its projected form, r²SCAN sees the spin density only along the direction that is being tested, so a tilt of the spins away from that direction has no exchange field. Symmetry lets the spins cant when they lie along some of these directions. The projected form leaves out the energy of that canting, which can exceed the whole anisotropy, and reverse its sign.", "The finest k-mesh has 2,048 points. The directions' energies are summed on it by tetrahedra, which have no smearing but converge more slowly with the k-mesh. The density, the spin and orbital moments and the elements' shares have a Gaussian smearing of 0.1 eV. The PAW data and the cutoff, of 528 eV, are the defaults of the DFT code.", "The remaining notes are on the crystal's structure and ground state.", "DFT often gives a metal weak moments that the real one lacks, so this one's may not be real."]}, "run_times": {"this_property": ["r²SCAN single point (12 atoms, 256 k-points, spin-polarised): 60 s on 8 vCPUs (Intel Xeon).", "NumPy and SciPy, dipolar sum over the spin density: 9 s on 8 vCPUs (Intel Xeon).", "r²SCAN single point with force-theorem magnetic anisotropy, continued from the converged state (12 atoms, 256 k-points, 2,048-point k-mesh for the non-self-consistent bands, spin-polarised): 8.6 min on 8 vCPUs (Intel Xeon).", "Together these used 78 vCPU-minutes."]}}